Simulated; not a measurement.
{"formula": "HfRhIrSn", "space_group": "I-4m2", "property": "Bader charges", "method": {"name": "r²SCAN, with Bader's analysis of the density", "program": "our DFT code", "known_error": "In our tests on over 100 crystals, our DFT code's and VASP's mean charges of an element differed by 0.01 e in the median, and by about 0.3 e at most, in perchlorates, where our DFT code's match a calculation with all the electrons."}, "notes": ["A Bader charge is not an oxidation state: in a salt it's usually smaller, and in an alloy it also counts how the atoms share the space.", "Our own script averages the atoms' charges, and gives any maximum of the density on a bond between two like atoms of a non-metal or metalloid to those atoms.", "Electrons between the atoms, as in an electride, count as an atom's unless the density has a maximum there.", "The values leave out spin–orbit coupling."], "values": {"mean_charges_e": {"Hf": 1.74, "Rh": -0.82, "Ir": -1.39, "Sn": 0.47}, "mean_basin_volumes_Å3": {"Hf": 12.3, "Rh": 17.7, "Ir": 21.0, "Sn": 16.2}}, "structure": {"cell": {"a": 4.227, "c": 7.515}, "sites": [["Hf", "2a", 0, 0, 0], ["Rh", "2c", 0, 0.5, 0.25], ["Ir", "2d", 0, 0.5, 0.75], ["Sn", "2b", 0, 0, 0.5]], "relaxed_in": "r²SCAN", "starting_structure": "a calculated one from the Alexandria database"}, "ground_state": {"method": "r²SCAN", "program": "our DFT code", "energy_above_hull_meV_per_atom": 52, "magnetic_order": "none"}, "run_times": {"this_property": ["Our DFT code, r²SCAN single point with Bader charges (4 atoms, 3,456 k-points): 38 s on 4 vCPUs (AMD EPYC)."]}}